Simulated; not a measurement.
{"formula": "AuTeI", "space_group": "P2_1/c", "property": "relaxed structure and ground state", "method": {"name": "PBEsol", "program": "VASP 6.6.1", "in_general": "The crystal is relaxed with density functional theory in VASP, a plane-wave PAW code, using PBEsol, a GGA functional, with spin. DFT starts from a learned potential's guess (PET-MAD or PET-OMat) where that lies near the starting structure, and from the starting structure too where the guess goes far. A few collinear magnetic orders are tried wherever a moment survives, and the relaxation keeps the starting symmetry unless such an order lowers it. All this is at 0 K, for perfectly ordered crystals, without zero-point energy, spin–orbit coupling, a Hubbard U or long-range dispersion forces. VASP gives the energies, forces and stresses, and our own optimiser moves the atoms and the cell, with the stress corrected for the finite cutoff.", "caveats": ["Spin–orbit coupling, which is left out, may narrow this gap. In our tests on 207 iodides, pooled over methods from PBE and r²SCAN to hybrids and G₀W₀, it took 0.2 eV off the gap in the median, and up to 0.5."]}, "structure": {"cell": {"a": 7.24, "b": 7.707, "c": 7.302, "beta": 105.77}, "sites": [["Au", "4e", 0.0355, 0.1362, 0.2682], ["Te", "4e", 0.1725, 0.6381, 0.9852], ["I", "4e", 0.3189, 0.0766, 0.1039]], "relaxed_in": "PBEsol", "starting_structure": "a measured one from the Crystallography Open Database", "before_relaxation": {"space_group": "P2_1/c", "cell": {"a": 7.313, "b": 7.624, "c": 7.255, "beta": 106.26}, "sites": [["Au", "4e", 0.0346, 0.1395, 0.263], ["Te", "4e", 0.172, 0.6301, 0.991], ["I", "4e", 0.3242, 0.0857, 0.1108]]}}, "values": {"volume_Å3_per_atom": 32.68, "density_g_per_cm3": 7.65, "formation_energy_eV_per_atom": -0.102, "band_gap_eV": 0.9, "least_direct_gap_eV": 0.97, "magnetic_order": "none"}, "measured": ["Measured at an unlisted temperature: a = 7.313 Å, b = 7.624 Å, c = 7.255 Å and β = 106.26° (Fenner and Mootz, Journal of Solid State Chemistry, 1978; COD 1510182). The relaxed volume is 1.0% larger. In the measured cell, the relaxed fractional coordinates put every atom within 0.09 Å of its measured place."], "notes_on_the_results": {"notes": ["Relaxed AuTeI: space group P2_1/c, 12 atoms in the primitive cell, 32.68 Å³ per atom, 7.65 g/cm³", "Neighbours: Au has 3 Te (1 at 2.64, 1 at 2.67 and 1 at 2.68 Å) and 3 I (1 at 2.68, 1 at 3.52 and 1 at 3.59 Å) [AuTe₃I square, angles 78 to 99°]. Te has 3 Au (1 at 2.64, 1 at 2.67 and 1 at 2.68 Å). I has 3 Au (1 at 2.68, 1 at 3.52 and 1 at 3.59 Å). The shortest Au–Au distance is 3.89 Å.", "The strongest bonds, judged by their lengths, form layers, and the shortest contact between those is I–I at 3.57 Å.", "DFT ends in this structure both from the starting structure and from a learned potential's guess.", "Formation energy: −0.102 eV per atom, from fcc Au (space group Fm-3m), trigonal Te (space group P3_121) and solid I₂ (space group Cmce).", "Magnetism: no moments survive from a start with parallel spins.", "Band gap (PBEsol): 0.90 eV, indirect, from a point near k = (0, 0.17, 0) to a point near k = (0, 0.39, 0). At their nearest, the two edges' k-points lie 0.18 Å⁻¹ apart. The least direct gap is 0.97 eV, at a point near k = (0.03, 0.37, −0.07). Spin–orbit coupling, which is left out, may narrow this gap. In our tests on 207 iodides, pooled over methods from PBE and r²SCAN to hybrids and G₀W₀, it took 0.2 eV off the gap in the median, and up to 0.5. Here k is in the reciprocal axes of the conventional cell."]}, "run_times": {"this_calculation": ["VASP, PBEsol single point, 4 runs (12 atoms): from 37 s (16 k-points, spin-polarised, light settings) to 1.9 min (64 k-points) on 16 vCPUs (AMD EPYC), summing to 5.2 min.", "The learned potential PET-OMat, finite-difference Hessian to precondition DFT's relaxation, 5 runs (12 atoms): 11 to 12 s each on 4 vCPUs (AMD EPYC), summing to 57 s.", "VASP, PBEsol relaxation, 5 runs (12 atoms): from 2.0 min (16 k-points, 3 steps) to 4.8 min (16 k-points, 8 steps) on 16 vCPUs (AMD EPYC), summing to 15 min.", "VASP, PBEsol single point with band energies (12 atoms, 48 k-points, bands at 217 k-points): 8.7 min on 16 vCPUs (AMD EPYC).", "Together these used 7.7 vCPU-hours."]}}